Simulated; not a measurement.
{"formula": "Ni2RuRh3", "space_group": "Fddd", "property": "electric field gradients and quadrupole couplings", "method": {"name": "r²SCAN", "program": "our DFT code", "known_error": "In our tests on 74 crystals, none a known magnet or with a U, 83 quadrupole couplings lay typically 10% from the measured ones, but small ones can be far off, and in four salts with nearly degenerate d orbitals Fe's Mössbauer splittings were mostly 1.6 to 3 times too large."}, "notes": ["The gradients are for atoms at rest. Vzz is the tensor's principal value of largest size. A coupling is the size of eQVzz/h, for the isotope's tabulated quadrupole moment Q (Stone, IAEA, INDC(NDS)-0833, 2021). A site's number counts its element's sites in the structure's order.", "The gradient at Ni is less sure than the known error says. In our repeats of gradients over 0.3 × 10²¹ V/m² that passed our other checks, our DFT code's and VASP's sizes differed by over a quarter at 17 of 48 sites of Ni and 12 of 44 of Ir, against 4% of all others.", "The gradients are those of the magnetic state, whose order, uneven filling of the orbitals or slight distortion can give a site a gradient or an asymmetry that the structure's symmetry forbids. Where it makes a site's atoms differ, the largest is given. An NQR line leaves out the hyperfine field of that order, which would split it.", "The remaining notes are on the crystal's structure and ground state.", "r²SCAN can give a metal moments that are too large, or that the real one lacks, and can choose the wrong order."], "caution": "Some of these results are doubtful; see the notes after them.", "values": {"sites": {"Ni": {"Vzz_1e21_V_per_m2": 0.94, "asymmetry": 0.79, "Vzz_axis": "at 90° to its shortest bond (to Rh)", "isotope": "61Ni", "quadrupole_coupling_size_MHz": 3.67, "highest_NQR_line_MHz": 2.02}, "Ru": {"Vzz_1e21_V_per_m2": null}, "Rh1": {"Vzz_1e21_V_per_m2": -1.76, "asymmetry": 0.3}, "Rh2": {"Vzz_1e21_V_per_m2": -0.97, "asymmetry": 0.97}}}, "structure": {"origin_choice": 2, "cell": {"a": 5.234, "b": 7.469, "c": 15.667}, "sites": [["Ni", "16g", 0.125, 0.125, 0.4596], ["Ru", "8a", 0.125, 0.125, 0.125], ["Rh", "8b", 0.125, 0.125, 0.625], ["Rh", "16g", 0.125, 0.125, 0.2932]], "relaxed_in": "r²SCAN", "starting_structure": "a calculated one from the Alexandria database"}, "ground_state": {"method": "r²SCAN", "program": "our DFT code", "energy_above_hull_meV_per_atom": 66, "magnetic_order": "ferromagnetic"}, "notes_on_the_results": {"notes": ["In 10²¹ V/m², Vzz comes out as −0.24 (asymmetry 0.71) at Ru. That isn't given as a value, since it changes much with the k-points.", "At Ni, a coarser mesh of k-points changes the gradient by 5%.", "By Löwdin's projections, Ni's d orbitals hold 8.74 electrons, and dxy + dx²−y² − (dxz + dyz)/2 − dz² is +0.04, with z along the axis of Vzz. These counts move charge from anions to cations, so they compare only between sites with like neighbours, and to about 0.03 electron. A positive imbalance makes Vzz more positive, but uneven p orbitals, which aren't counted, often outweigh it.", "At Rh1 and Rh2, a coarser mesh of k-points may change the gradient by up to a quarter, or by 0.04 × 10²¹ V/m² where it is small.", "Where the asymmetry is near 1, Vzz's sign and axis say little."]}, "run_times": {"this_property": ["Our DFT code, r²SCAN single point with electric field gradients, 2 runs (12 atoms, spin-polarised): 90 s (720 k-points) and 2.3 min (1,152 k-points) on 16 vCPUs (Intel Xeon).", "Our DFT code, r²SCAN single point (12 atoms, 720 k-points, spin-polarised): 91 s on 16 vCPUs (Intel Xeon).", "Together these used 85 vCPU-minutes."]}}